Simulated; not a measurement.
{"guest": "O", "face": "Cu(111)", "about": "O on the face and between the atoms under it. That bears on whether it gathers at the face of a growing film of Cu, or is buried in it.", "coverage": "5 O atoms in the cell, or 9.9 on each nm². One goes under the face while the others stay on their sites.", "method": "Plane-wave PAW DFT in VASP 6.6.1, with its usual datasets at 450 eV. rev-vdW-DF2 made the structures, from the proposals of the learned potential PET-MAD. RPBE, BEEF-vdW and r²SCAN+rVV10 are single points on those, with all lengths scaled to each one's own lattice. The face is an ideal one, in a small cell with no other defect, and energies are electronic unless they say otherwise. The slab is Cu54, 10.4 Å thick with its lowest 18 atoms held, in a cell of 0.51 nm² by 23.9 Å. Its k-mesh is 3×3 for structures and 7×7 for energies, which are extrapolated from a Gaussian smearing of 0.2 eV, and have a dipole correction. The slab's runs have no spin, and each state was tested for a magnet from one start in rev-vdW-DF2. Against rev-vdW-DF2's, lengths are +2.0% in RPBE, +1.6% in BEEF-vdW, -1.0% in r²SCAN+rVV10. A depth is measured from the surface that a ball of radius 4 Å traces as it rolls over the film's nuclei. An atom is on the face where that is negative, shallow down to 2.15 Å, and deep from there to 4.3 Å.", "search": "PET-MAD relaxed 64 layers on the lone atom's sites, and DFT 4 of them. The layer is the lowest whose atoms all stay apart and on the face. It was then lowered by 1 move of a single atom to a better site on the face. The atom that goes under is PET-MAD's most weakly bound, among those whose removal moves no other by over 0.9 Å, if there are any. PET-MAD relaxed 480 starts of that atom, on the face and under it, and found 74 minima that leave the other atoms on their sites. DFT relaxed the lowest few of each zone, and also started in up to three shallow holes where PET-MAD has no minimum. A zone's state is the lowest that ended there. Any structure in which whole planes of the film had slid was set aside, even if lower, since these values are for the unfaulted film. PET-MAD then tried 96 bands between near minima, and 48 pushes of the atom. A top is the highest saddle that DFT converged on the lowest route that was found between two states, and was followed down on both sides. A route may begin at any site on the face whose depth is less than −0.8 Å, since moves along the face are taken to be easier. A lower state or route may exist, and a hop this near the face needn't have the bulk's barrier. Last, as a test, each buried state with a film atom over 0.6 Å off its clean site was shaken at random, by about 0.08 Å an atom, and relaxed again. One such shake can miss an unstable state.", "known_errors": ["Our check against measurements, mostly quoted ones, had only lone atoms in pure metals, with no halogen and only two on a lattice site. It added the interstitials' zero-point energies. For the deepest H's energy against the enthalpy of solution in the bulk, in 14 cases (H), rev-vdW-DF2 was off by a mean 0.11 eV (24% of their mean size), and by 21% in the changes between them, which met our mark. The first figure is 42% in RPBE, 52% in BEEF-vdW and 23% in r²SCAN+rVV10. For the face's state against the deepest, beside the enthalpy of segregation, in 15 cases (C, S, Si and H), rev-vdW-DF2 was off by a mean 0.29 eV (23% of their mean size), and by 56% in the changes between them, which missed our mark. The first figure is 25% in RPBE, 25% in BEEF-vdW and 30% in r²SCAN+rVV10. Those on a lattice site were off by 0.70 eV (50%) and 0.75 eV (79%), against measurements that we had marked beforehand as weak.", "For the barriers against measured ones, most of which are of diffusion in the bulk and were set beside the inner hop's, in 15 cases (C, H, N and O), rev-vdW-DF2 was off by a mean 0.24 eV (18% of their mean size), and by 34% in the changes between them, which missed our mark. The first figure is 17% in RPBE, 19% in BEEF-vdW and 19% in r²SCAN+rVV10.", "In random samples, the differences between a case's states and tops moved by a mean 0.01 eV (1% of their mean size) and at most 0.10 eV, in 174 cases, with two more k-points each way in rev-vdW-DF2. Lone atoms' formation energies then moved by a mean 0.01 eV (1% of their mean size) and at most 0.14 eV, in 171 cases. The Bader charges' grid wasn't tested.", "Our DFT code, a second code with its own datasets, differed on the energies between states and tops by a mean 0.02 eV (1% of their mean size) and at most 0.14 eV, in 122 cases, and in r²SCAN+rVV10 by a mean 0.02 eV (1% of their mean size) and at most 0.15 eV, in 122 cases. It didn't repeat the formation energies.", "On lattice sites, a larger slab moved those differences in rev-vdW-DF2 by a mean 0.11 eV (13% of their mean size) and at most 0.53 eV, in 18 cases, and the formation energies by a mean 0.09 eV (5% of their mean size) and at most 0.59 eV, in 20 cases.", "Between the atoms, a larger slab moved those differences in rev-vdW-DF2 by a mean 0.08 eV (4% of their mean size) and at most 0.37 eV, in 9 cases, and the formation energies by a mean 0.05 eV (4% of their mean size) and at most 0.20 eV, in 9 cases.", "With three times the starts, on the same potential, 1 of 119 states and 1 of 15 tops were new or over 0.05 eV lower."], "states": {"on the face": {"mean_formation_energy_eV": {"from": "H2O less H2, in the gas", "rev-vdW-DF2": 1.24, "RPBE": 1.56, "BEEF-vdW": 1.34, "r²SCAN+rVV10": 1.21, "range": "0.35 eV, 26% of their mean size", "signs": "agree"}, "in_rev-vdW-DF2": {"depth_Å": -0.63, "height_over_the_clean_face's_outermost_atoms_Å": 1.07, "nearest_neighbours_Å": {"Cu": [1.83, 1.84, 1.91]}, "nearest_other_guest_Å": 2.54, "bader_charge_e": -0.84, "largest_move_of_a_film_atom_Å": 1.51, "strain_energy_of_the_film_without_its_guests_on_the_structures_mesh_eV": 3.75, "wavenumbers_cm-1": "259 418 571", "it_and_its_neighbours_Å": "O 0.00 0.00 1.07; Cu 1.44 1.11 1.30; Cu -1.32 0.63 -0.04; Cu 0.06 -1.61 0.04; O -2.53 -0.03 1.25; O 2.59 -0.27 1.14; O 0.81 -2.92 1.37; O 1.09 2.96 1.60"}}, "shallow": {"energy_over_that_on_the_face_eV": {"rev-vdW-DF2": -0.72, "RPBE": -0.56, "BEEF-vdW": -0.59, "r²SCAN+rVV10": -0.84, "range": "0.28 eV, 41% of their mean size", "signs": "agree"}, "in_rev-vdW-DF2": {"depth_Å": 1.15, "height_over_the_clean_face's_outermost_atoms_Å": -0.7, "nearest_neighbours_Å": {"Cu": [1.92, 1.96, 2.11, 2.14, 2.15]}, "nearest_other_guest_Å": 2.93, "bader_charge_e": -1.02, "largest_move_of_a_film_atom_Å": 1.35, "strain_energy_of_the_film_without_its_guests_on_the_structures_mesh_eV": 2.15, "wavenumbers_cm-1": "166 294 439", "it_and_its_neighbours_Å": "O 0.00 0.00 -0.70; Cu -1.05 -0.67 -2.16; Cu 0.74 -1.28 0.59; Cu 0.28 1.63 -2.02; Cu 1.58 -0.61 -2.02; Cu 1.75 0.95 0.09; O 2.14 -2.31 1.26; O -0.83 -2.17 1.17; O 0.73 1.88 1.42; O -2.48 0.23 1.36"}}, "deep": {"energy_over_that_on_the_face_eV": {"rev-vdW-DF2": -0.54, "RPBE": -0.44, "BEEF-vdW": -0.56, "r²SCAN+rVV10": -0.58, "range": "0.14 eV, 26% of their mean size", "signs": "agree"}, "in_rev-vdW-DF2": {"depth_Å": 2.57, "height_over_the_clean_face's_outermost_atoms_Å": -2.04, "nearest_neighbours_Å": {"Cu": [1.97, 1.97, 2.05, 2.07, 2.15]}, "nearest_other_guest_Å": 3.78, "bader_charge_e": -1.01, "largest_move_of_a_film_atom_Å": 1.41, "strain_energy_of_the_film_without_its_guests_on_the_structures_mesh_eV": 3.93, "wavenumbers_cm-1": "236 313 355", "it_and_its_neighbours_Å": "O 0.00 0.00 -2.04; Cu 0.69 1.49 -0.96; Cu -1.14 -1.24 -1.01; Cu 1.74 -1.07 -1.87; Cu 0.39 -0.27 -4.05; Cu -1.87 1.05 -2.20; O -3.75 -0.67 1.21; O 0.90 -0.92 1.51; O -1.47 -3.39 1.62; O -1.11 1.99 1.56"}}}, "doubts": ["Some of these results are doubtful; see the notes after them."], "notes_on_the_results": {"doubts": ["The layer has rebuilt the face, with one of the film's atoms 1.5 Å off its clean site. The film's sites are counted from that form, and other such forms may be lower.", "The state on the face isn't the lowest that was found. A structure with one of the film's atoms moved by over 1.5 Å lies 1.17 eV lower, in rev-vdW-DF2 on the structures' mesh, and such structures weren't sought for themselves.", "The shallow state has one of the film's atoms 1.3 Å off its site, so its energy includes that rearrangement.", "The shallow state isn't the lowest that was found. A structure with one of the film's atoms moved by over 1.5 Å lies 0.45 eV lower, in rev-vdW-DF2 on the structures' mesh, and such structures weren't sought for themselves.", "The deep state has a whole plane of the film shifted sideways by 0.4 Å, so its energy may depend on the slab's size.", "The deep state isn't the lowest that was found. A structure with one of the film's atoms moved by over 1.5 Å lies 0.42 eV lower, in rev-vdW-DF2 on the structures' mesh, and such structures weren't sought for themselves.", "The top before the shallow state has a whole plane of the film shifted sideways by 0.5 Å, so its energy may depend on the slab's size.", "The top before the shallow state has a minimum on its outer side that lies 0.16 eV under that side's state, so the barrier from there is that much higher.", "The top before the deep state has a whole plane of the film shifted sideways by 0.4 Å, so its energy may depend on the slab's size.", "The top before the deep state is mainly a motion of other atoms than the one that goes in, so its prefactors are rough."]}, "run_times": ["rev-vdW-DF2 single points on a crystal at several volumes in VASP (1 atoms): 406 s on 16 vCPUs (AMD EPYC).", "RPBE single points on a crystal at several volumes in VASP (1 atoms): 24 s on 16 vCPUs (AMD EPYC).", "BEEF-vdW single points on a crystal at several volumes in VASP (1 atoms): 333 s on 16 vCPUs (AMD EPYC).", "r²SCAN+rVV10 single points on a crystal at several volumes in VASP (1 atoms): 81 s on 16 vCPUs (AMD EPYC).", "a search with the learned potential PET-MAD, 11 runs (54 to 59 atoms): 17 to 6,198 s each on 16 vCPUs (AMD EPYC, Intel Xeon).", "rev-vdW-DF2 relaxation of a slab in VASP, with the learned potential PET-MAD choosing the steps, 31 runs (54 to 59 atoms): 378 to 4,523 s each on 16 vCPUs (AMD EPYC, Intel Xeon).", "rev-vdW-DF2 single point on a slab in VASP, with Bader's charges by critic2, 9 runs (54 to 59 atoms): 702 to 2,029 s each on 16 vCPUs (AMD EPYC, Intel Xeon).", "RPBE, BEEF-vdW and r²SCAN+rVV10 single points on a slab in VASP, 6 runs (54 to 59 atoms): 4,779 to 8,775 s each on 16 vCPUs (AMD EPYC, Intel Xeon).", "rev-vdW-DF2 test for spin in VASP (54 atoms): 940 s on 16 vCPUs (AMD EPYC).", "rev-vdW-DF2 test for spin, force constants of a guest, and single point without it in VASP, 5 runs (59 atoms): 2,047 to 2,384 s each on 16 vCPUs (AMD EPYC, Intel Xeon).", "rev-vdW-DF2 search for a saddle in VASP, with the learned potential PET-MAD choosing the steps, 12 runs (59 atoms): 1,111 to 3,382 s each on 16 vCPUs (AMD EPYC, Intel Xeon).", "rev-vdW-DF2 relaxations from a saddle's two sides in VASP, with the learned potential PET-MAD choosing the steps, 2 runs (59 atoms): 2,099 to 3,241 s each on 16 vCPUs (AMD EPYC).", "rev-vdW-DF2 band between two minima in VASP, with the learned potential PET-MAD choosing the steps, 2 runs (59 atoms): 9,578 to 16,450 s each on 32 vCPUs (AMD EPYC).", "rev-vdW-DF2 relaxation of a molecule, and its single points in four functionals, in VASP, 2 runs (2 to 3 atoms): 132 to 209 s each on 16 vCPUs (AMD EPYC)."]}